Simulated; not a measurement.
{"title": "Further dissociation, on bare Al(111): first WCl₅ dissociates at its bond to Cl; and in this step the fragment gives Cl to the face", "sort": "further dissociation", "process": "Steps of this sort occur in chemical vapour and atomic layer deposition. These molecules and this surface are one of many combinations that were calculated for comparison, and need not be a working process.", "equation": "WCl₄* → WCl₃* + Cl*", "notation": "A star marks what is bound to the surface.", "surface": "bare Al(111), carrying the product of WCl₅ → WCl₄* + Cl*. Its W atom is bonded to four Al of the face's own", "molecules": ["WCl₅, tungsten pentachloride"], "series": [{"series": "on several surfaces: first WCl₅ dissociates at its bond to Cl; and in this step the fragment gives Cl to the face", "what_changes": "the surface", "here": "bare Al(111)"}, {"series": "on bare Al(111): first MCl₅ dissociates at its bond to Cl; and in this step the fragment gives Cl to the face", "what_changes": "the central atom M", "here": "W"}, {"series": "on bare Al(111): WCl₅ loses one Cl after another, the first as it arrives from the gas", "what_changes": "the number of ligands already lost", "here": 1}], "method": {"slab": "The slab was cut from the bulk crystal, with 4 atomic layers. The lowest 2 are held at the bulk's places. The cell has r²SCAN+rVV10's own lattice constants. For this record DFT relaxed all but the 32 held atoms of the slab's 70 (Al₆₄WCl₅), in a periodic cell of 11.28 by 11.28 Å at 120° (1.10 nm²) that is 22.5 Å high.", "dft": "Plane-wave PAW DFT in our DFT code, with a cutoff of 510 eV (around which the plane waves fade out), a 3×3 mesh of k-points centred on Γ, Gaussian smearing of 0.2 eV and a dipole correction. Structures were converged on r²SCAN+rVV10's own forces, to 0.03 eV/Å unless a doubt says otherwise, by our optimiser, in which a learned potential only chooses the next point. Each energy is then a single point with a search for lower electronic states, magnetic ones included. The values in rev-vdW-DF2 and RPBE are such single points on r²SCAN+rVV10's structures, and not those methods' own minima or saddles. RPBE has no dispersion term, so can put a state that dispersion binds, as it does a large adsorbed molecule, far too high.", "search": "Paths were searched with the potential PET-MAD (PET-MAD-S 1.6, learned from r²SCAN without spin), with D3(BJ) added. From 12 choices of reacting atoms it relaxed 212 poses with the bonds half made, tried to climb from 34 of them to saddles, and drove the bonds from 20 other starts, and found 20 paths, repeats included. The choices were of these sorts: towards an Al atom bonded to several Al, one Cl and one W; towards an Al atom bonded to several Al and one W; towards an Al atom bonded to several Al. A second learned potential made 140 further searches for saddles. 8 of the lowest paths were then tried in DFT. The record gives one that runs downhill from the gas if there is one, and otherwise the lowest, preferring those without side reactions. Each saddle has a negative curvature in DFT, and was followed down on both sides. A lower path, or another reaction altogether, may exist.", "zero_point_terms": "They are harmonic, from the vibrations of 8 atoms at and around the reacting bonds, with all the others held. Each is for r²SCAN+rVV10's own states, and needn't suit a method whose value is between others.", "warnings": "The optimiser's points go through the program's interface for dynamics, which can warn of a trajectory's energy whenever the search jumps to an unrelated structure. A real change of electronic state at a given structure shows against its single point, and is then listed as a doubt."}, "known_errors": ["This sort of step hasn't been checked against measurements. Where 17 of our saddles' energies from the gas were set against experiments, mostly for small molecules on silicon and metals, r²SCAN+rVV10 was off by 0.38 eV on average (70% of their mean size), and too low in 16. On the same structures the error was 0.30 eV (55%) in rev-vdW-DF2, 0.28 eV (51%) in RPBE.", "In 97 random steps of this kind, searched with one potential, a second search with twice the tries found a path more than 0.1 eV lower, or one with no barrier, in 16, where barriers averaged 0.9 eV. Three slower ones hadn't ended, and neither search can find a mechanism that wasn't among its routes.", "On our structures, mostly of non-metals, VASP's single points repeated 133 of r²SCAN+rVV10's barriers to 0.008 eV on average (1% of their mean size), and 159 reaction energies to 0.012 eV (1%). A finer k-mesh moved such values by under 0.01 eV on average (under 1%), and by 0.17 eV at most.", "Energies are electronic ones, extrapolated to no smearing, with no zero-point, thermal or entropy terms and no spin–orbit coupling. They hold for this slab and coverage, and the slab's size wasn't varied for this case."], "doubts": ["Some of these results are doubtful; see the notes after them."], "reacting_bonds": {"site_and_mechanism": "towards an Al atom bonded to several Al, one Cl and one W", "bonds_to_break": ["W65–Cl66"]}, "outcome": "One saddle was found on the path.", "values": [{"quantity": "barrier", "definition": "The energy of the saddle less that of the surface before the step.", "eV": {"r²SCAN+rVV10": 0.62, "rev-vdW-DF2": 0.55, "RPBE": 0.37}, "agreement": "The slab's 2 methods with dispersion span 0.07 eV, or 11% of r²SCAN+rVV10's value.", "zero_point_term_to_add_eV": {"r²SCAN+rVV10": -0.02}}, {"quantity": "reverse barrier", "definition": "The energy of the saddle less that of the path's end.", "eV": {"r²SCAN+rVV10": 0.02, "rev-vdW-DF2": 0.01, "RPBE": 0.01}, "agreement": "The slab's 2 methods with dispersion span 0.01 eV.", "zero_point_term_to_add_eV": {"r²SCAN+rVV10": 0.0}}, {"quantity": "reaction energy", "definition": "The energy of the path's end less that of the surface before the step. It's negative where the step releases energy. The product is the minimum in which this path ends, and may not be the lowest.", "eV": {"r²SCAN+rVV10": 0.6, "rev-vdW-DF2": 0.54, "RPBE": 0.36}, "agreement": "The slab's 2 methods with dispersion agree on the sign, and span 0.06 eV, or 10% of r²SCAN+rVV10's value. RPBE, without dispersion, has the same sign as r²SCAN+rVV10.", "zero_point_term_to_add_eV": {"r²SCAN+rVV10": -0.02}}, {"quantity": "reaction energy to the lowest product found", "definition": "The same equation's energy, to the lowest product of a separate search over sites and conformers, which a learned potential proposed and DFT relaxed. No path to that product was calculated. This case's series take this value. Its route or site, before it relaxed: towards an Al atom bonded to several Al and one W. In it Al50 is bonded to Cl69, Cl68, W65, Al49, Al62 and Al55; Cl68 is bonded to Al61 and Al50.", "eV": {"r²SCAN+rVV10": 0.25, "rev-vdW-DF2": -0.49, "RPBE": -0.15}, "agreement": "The slab's 2 methods with dispersion disagree on the sign, and span 0.74 eV, or 296% of r²SCAN+rVV10's value. RPBE, without dispersion, has the opposite sign to r²SCAN+rVV10."}], "rate_constants": {"about": "log₁₀ of rates in s⁻¹ over one saddle at one site, by harmonic transition-state theory. Each takes its method's energies, and r²SCAN+rVV10's quantum vibrations of the atoms that the zero-point terms cover, with those under 50 cm⁻¹ raised to that. The spread is that of the methods with dispersion. It isn't the whole error, since tunnelling, other paths, anharmonic motion and the other atoms' entropy are left out. None is given where a barrier is too low for the theory, or from a molecule that the method binds by under 3kT. They haven't been checked against measurements, and aren't rates of growth or etching.", "tables": [{"of": "From the surface before the step over the saddle.", "rates": [{"celsius": 100, "log10_per_second": {"r²SCAN+rVV10": 5.3, "rev-vdW-DF2": 6.2, "RPBE": 8.7}, "spread_in_decades": 0.9}, {"celsius": 200, "log10_per_second": {"r²SCAN+rVV10": 7.1, "rev-vdW-DF2": 7.8, "RPBE": 9.7}, "spread_in_decades": 0.7}, {"celsius": 300, "log10_per_second": {"r²SCAN+rVV10": 8.2, "rev-vdW-DF2": 8.8, "RPBE": 10.4}, "spread_in_decades": 0.6}, {"celsius": 400, "log10_per_second": {"r²SCAN+rVV10": 9.0, "rev-vdW-DF2": 9.5, "RPBE": 10.9}, "spread_in_decades": 0.5}]}]}, "states": {"about": "All of these are r²SCAN+rVV10's, unless a key names another method. An atom's number is its place in the cell, and a bonded neighbour is any atom within about 1.3 times the sum of the covalent radii, which at a saddle can be a mere contact. Energies count from the surface before the step, with any arriving gas far away. An imaginary wavenumber is from DFT's curvature along a direction that the optimiser's model gave, so its size is a lower limit. Bader's charges are left out where their basins were doubtful, and on a slab with covalent bonds between like atoms, where their signs can mislead. Löwdin's are on another scale, and are too positive by the electrons that their orbitals miss, as their mean shows. Atoms' moments are Hirshfeld's. A d band's centre is taken from 10 eV below the Fermi level to 5 eV above. The dipole is the whole cell's, and is positive where its positive end is on top.", "in_order": [{"state": "the surface before the step", "is": "a minimum", "energy_eV": 0.0, "lengths_Å": {"W65–Cl66": 2.45}, "bonded_neighbours_Å": {"W65": "Cl70 2.38, Cl69 2.38, Cl68 2.45, Cl66 2.45, Al51 2.60, Al50 2.60, Al55 2.94, Al62 2.95", "Cl66": "Al55 2.32, W65 2.45"}, "loewdin_charges_e": {"W65": 0.69, "Cl66": -0.16, "mean of all atoms": 0.05}, "moments_muB": {"cell": 1.19, "W65": 0.95, "Cl66": 0.04}, "work_function_eV": 5.08, "d_band_centres_from_the_fermi_level_eV": {"W65": -0.61}, "dipole_e_Å": -0.63}, {"state": "the path's start", "is": "a minimum", "energy_eV": 0.0, "lengths_Å": {"W65–Cl66": 2.46}}, {"state": "the saddle", "is": "a saddle", "energy_eV": 0.62, "lengths_Å": {"W65–Cl66": 4.28}, "imaginary_wavenumber_per_cm": 60, "bonded_neighbours_Å": {"W65": "Cl70 2.28, Cl69 2.29, Cl68 2.29, Al62 2.64, Al51 2.67, Al50 2.68", "Cl66": "Al55 2.28, Al60 2.79"}, "loewdin_charges_e": {"W65": 0.81, "Cl66": -0.24, "mean of all atoms": 0.05}, "moments_muB": {"cell": 0.77, "W65": 0.53, "Cl66": 0.0}, "work_function_eV": 5.12, "dipole_e_Å": -0.64, "other_bonds_since_the_reactants": "Al60–Cl66 formed, and Al55–W65 and Al62–Cl68 parted"}, {"state": "the path's end", "is": "a minimum", "energy_eV": 0.6, "lengths_Å": {"W65–Cl66": 4.52}, "bonded_neighbours_Å": {"W65": "Cl70 2.29, Cl69 2.29, Cl68 2.29, Al62 2.65, Al51 2.66, Al50 2.67", "Cl66": "Al60 2.43, Al55 2.44"}, "loewdin_charges_e": {"W65": 0.8, "Cl66": -0.19, "mean of all atoms": 0.05}, "moments_muB": {"cell": 0.74, "W65": 0.51, "Cl66": 0.0}, "work_function_eV": 5.08, "dipole_e_Å": -0.61, "other_bonds_since_the_reactants": "Al60–Cl66 formed, and Al55–W65 and Al62–Cl68 parted"}]}, "structures": {"about": "Positions in Å of the reacting groups and the atoms that hold them, with the vacuum along +z. The slab is periodic in its plane, so two bonded atoms may be printed a cell apart. The minima and saddles are r²SCAN+rVV10's.", "the path's start": "Al55 5.57 1.59 13.21; Al60 7.02 4.05 12.83; W65 3.51 0.40 14.98; Cl66 5.58 1.60 15.52", "the saddle": "Al55 5.67 1.63 13.08; Al60 7.04 4.07 12.91; W65 2.76 0.00 14.98; Cl66 6.17 2.56 15.10", "the path's end": "Al55 5.67 1.63 13.01; Al60 7.05 4.07 12.99; W65 2.80 0.02 14.97; Cl66 6.26 2.93 14.98"}, "notes_on_the_results": {"doubts": ["Another proposed path, which might be lower, came to nothing in DFT. The path has a hump, at which no saddle was found.", "At the saddle none of the step's own bonds is clearly forming or breaking: each is either well beyond a bond's length or little changed by the unstable mode, in which Cl66 moves most. So it's either a very loose saddle or that of another motion on the way, such as a group's turning. Values that rest on it are this path's, and a better path may lie lower."]}, "run_times": ["search for the lowest product with the learned potential PET-MAD and D3(BJ), 2 runs (70 atoms): 217 to 304 s each on 16 vCPUs (AMD EPYC, Intel Xeon).", "first guesses at the step's saddles with the learned potential PET-MAD and D3(BJ), 2 runs (70 atoms): 363 to 388 s each on 16 vCPUs (AMD EPYC).", "relaxations with a learned potential, and not DFT, 2 runs (70 atoms): 10 to 48 s each on one shared H100.", "checks of the proposed structures with the learned potential PET-MAD and D3(BJ), 3 runs (70 atoms): 22 to 80 s each on 8 vCPUs (AMD EPYC, Intel Xeon).", "r²SCAN+rVV10 relaxation in our DFT code, with the learned potential PET-MAD choosing the steps, 8 runs (64 to 70 atoms): 23 to 484 s each on 16 vCPUs (AMD EPYC, Intel Xeon).", "r²SCAN+rVV10 single point in our DFT code, with a search for lower electronic states, 11 runs (64 to 70 atoms): 84 to 626 s each on 16 vCPUs (AMD EPYC, Intel Xeon, Intel Xeon 6975P-C, Intel Xeon Platinum 8259CL).", "r²SCAN+rVV10 relaxation of a molecule in our DFT code, with the learned potential PET-MAD choosing the steps (6 atoms): 114 s on 8 vCPUs (AMD EPYC).", "r²SCAN+rVV10 single point of a molecule in our DFT code, with a search for lower electronic states (6 atoms): 55 s on 8 vCPUs (AMD EPYC).", "search for the step's paths with the learned potential PET-MAD and D3(BJ) (70 atoms): 1,886 s on 16 vCPUs (AMD EPYC).", "searches for saddles and their ends with a learned potential, and not DFT, 3 runs (70 atoms): 14 to 121 s each on one shared H100.", "turning groups about their bonds, with no energies: 2 s on 4 vCPUs (AMD EPYC).", "r²SCAN+rVV10 search for saddles and their ends in our DFT code, with the learned potential PET-MAD choosing the steps (70 atoms): 15,253 s on 16 vCPUs (AMD EPYC).", "rev-vdW-DF2 single point in our DFT code, with a search for lower electronic states, 2 runs (70 atoms): 234 to 241 s each on 16 vCPUs (Intel Xeon).", "RPBE single point in our DFT code, with a search for lower electronic states, 2 runs (70 atoms): 55 to 81 s each on 16 vCPUs (AMD EPYC, Intel Xeon).", "rev-vdW-DF2 single points on 2 structures in our DFT code, with a search for lower electronic states (70 atoms): 422 s on 16 vCPUs (Intel Xeon).", "RPBE single points on 2 structures in our DFT code, with a search for lower electronic states (70 atoms): 272 s on 16 vCPUs (Intel Xeon).", "r²SCAN+rVV10 force constants by finite differences in our DFT code, 3 runs (70 atoms): 770 to 909 s each on 16 vCPUs (AMD EPYC)."]}